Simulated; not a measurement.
{"material": "amorphous Al₈₅Hf₁₅ oxide", "nominal_atomic_percent": {"Al": 33.01, "Hf": 5.83, "O": 61.17}, "how_its_cells_were_made": "The learned potential PET-MAD-S 1.6 cooled 6 melts of about 103 atoms (starting temperature 3100 to 3700 K) at 69 to 81 K/ps, with its pressure corrected to DFT's, to 45% of their starting temperature, and then to 300 K in a few ps. VASP, in r²SCAN+rVV10 without spin, then relaxed each glass's atoms and volume at 0 K. Springs kept the hot anions from pairing. So fast a quench leaves more disorder than a real glass has, and the composition may really crystallise or unmix.", "cell": "Number 6 of 6. One cell's values scatter about the glass's.", "atoms_in_the_cell": {"Al": 34, "Hf": 6, "O": 63}, "structure": {"method": "A learned potential's quench, last relaxed in r²SCAN+rVV10 by our DFT code.", "cubic_cell_side_angstrom": 10.417, "positions_angstrom": {"Al": [[8.8, 5.43, 8.05], [5.66, 7.3, 9.99], [3.42, 5.51, 8.48], [7.83, 0.26, 10.23], [7.71, 8.05, 8.46], [3.56, 1.44, 2.32], [4.94, 0.51, 9.39], [1.06, 6.74, 8.76], [6.03, 4.68, 8.32], [7.52, 3.35, 10.41], [6.12, 1.04, 4.9], [6.36, 0.07, 1.99], [0.36, 1.47, 6.41], [7.44, 1.64, 7.56], [1.28, 8.91, 6.5], [2.95, 8.52, 9.85], [1.31, 2.69, 3.71], [10.09, 1.91, 8.99], [10.15, 9.19, 8.91], [6.2, 3.11, 2.98], [4.27, 3.39, 0.21], [6.87, 7.02, 6.07], [0.7, 8.45, 1.63], [4.63, 8.59, 2.29], [2.81, 2.43, 8.36], [0.3, 6.89, 3.74], [7.89, 7.96, 3.1], [9.12, 4.06, 3.02], [3.18, 1.02, 5.5], [6.81, 5.58, 3.35], [5.02, 3.28, 6.35], [8.7, 9.82, 5.87], [1.15, 0.5, 0.78], [3.61, 7.21, 5.24]], "Hf": [[1.19, 4.18, 0.75], [4.88, 9.2, 7.08], [9.2, 0.61, 3.19], [9.07, 6.41, 0.5], [0.92, 4.98, 5.85], [3.26, 5.59, 2.83]], "O": [[0.75, 7.56, 5.3], [4.82, 2.57, 1.83], [9.84, 0.72, 5.06], [7.41, 0.71, 5.99], [3.79, 9.68, 8.79], [6.83, 1.22, 3.3], [6.39, 8.77, 2.5], [2.88, 3.96, 9.23], [9.64, 7.71, 2.58], [5.05, 5.86, 9.27], [7.33, 6.84, 4.44], [8.05, 1.87, 9.51], [8.37, 9.56, 9.05], [4.45, 8.06, 0.62], [7.6, 6.38, 2.03], [10.12, 5.28, 4.21], [5.19, 7.4, 6.02], [0.44, 5.6, 9.95], [7.4, 7.29, 10.11], [6.09, 0.22, 0.23], [2.83, 5.65, 4.87], [7.57, 3.25, 1.7], [4.55, 4.74, 7.19], [1.33, 8.5, 8.39], [3.84, 1.8, 9.69], [10.21, 8.12, 0.13], [1.89, 5.81, 7.45], [1.76, 0.23, 6.09], [2.76, 1.63, 3.9], [1.81, 4.14, 2.89], [2.13, 1.82, 1.37], [9.87, 4.64, 7.04], [3.05, 8.45, 6.35], [2.06, 9.35, 0.71], [4.72, 0.08, 5.4], [2.72, 6.83, 9.51], [3.65, 2.2, 6.79], [3.32, 4.69, 1.04], [7.57, 4.1, 3.93], [9.38, 7.08, 8.42], [0.1, 0.33, 9.78], [1.59, 7.02, 2.45], [5.9, 8.26, 8.52], [6.54, 3.18, 7.3], [8.24, 4.76, 9.59], [0.09, 2.82, 10.39], [0.35, 10.19, 2.24], [10.04, 9.54, 7.05], [5.94, 0.57, 7.97], [9.87, 4.89, 1.66], [4.48, 10.36, 2.35], [1.19, 1.98, 8.0], [8.4, 9.36, 4.14], [9.25, 1.79, 7.42], [5.86, 3.59, 9.84], [3.99, 7.52, 3.5], [5.23, 4.92, 3.09], [5.4, 2.67, 4.75], [7.62, 8.49, 6.66], [7.19, 5.87, 7.4], [8.17, 0.06, 1.49], [1.07, 2.97, 5.46], [10.05, 2.51, 3.1]]}}, "density": {"method": "The volume that VASP's r²SCAN+rVV10 gave after the learned potential's quench.", "known_error": "It was 4% from the measured density (root mean square) in 45 oxide glasses and dense films.", "g_per_cm3": 4.4}, "thermal_conductivity": {"method": "Calculated by the harmonic theory of Allen and Feldman, in r²SCAN+rVV10 without spin, by our plane-wave PAW DFT code. That relaxed the cell's atoms again at its volume, to 0.003 eV/Å, and found its force constants by perturbation theory, at 500 eV and Γ. They were interpolated to 4×4×4 wavevectors, with the long-ranged forces of the Born charges. A mode's diffusivity sums its couplings to the others by the heat flux, and we gave that sum's delta function a Gaussian's standard deviation of 1.4 meV, which is four spacings of the lower half of the modes. The modes have Bose–Einstein statistics, and the structure is frozen at every temperature. Anharmonicity, the long free paths of sound waves, any electrons' heat and a film's interfaces are left out.", "known_error": "It usually reads low, and it failed its check on films. For about 55 bulk oxide glasses at room temperature, it gave a median 0.8 of the measured value, and 0.65 to 1.1 for eight in ten. About a quarter of those were measured as diffusivities, which we multiplied by our own heat capacities. For 19 oxide and nitride films the median was 0.8 too, but that range was 0.5 to 1.6, and it predicted the changes between one laboratory's films no better than assuming none. In–Zn and In–Ga–Zn oxides read 0.45 to 0.75, and no oxide of Hf or Zr could be checked. Other temperatures are nearly unchecked, and the cold values can be much lower still, as Si₃N₄'s was at 100 K.", "at_300_k_w_per_m_k": 1.29, "along_x_y_and_z_at_300_k_w_per_m_k": [1.42, 1.21, 1.24], "by_temperature_w_per_m_k": {"100 K": 0.491, "150 K": 0.779, "200 K": 1.0, "250 K": 1.17, "300 K": 1.29, "400 K": 1.45, "500 K": 1.54, "600 K": 1.59}}, "dielectric_response": {"method": "Perturbation theory in r²SCAN+rVV10 by our DFT code, on a shifted 2×2×2 mesh, with the ions' part from the harmonic modes at Γ. One soft mode can dominate that part in a cell.", "known_error": "These weren't themselves checked against measurements. In 356 oxide cells both constants were a median 2% above those of a method in VASP, whose static constant erred by about 25% against measured oxides. That one was 1.6 to 1.8 times too high for five of nine films with much La or Zr, and only 0.4 to 0.6 of the four highest measured constants, those of Nb₂O₅, SrTa₂O₆, LaLuO₃ and a bismuth borate.", "electronic_dielectric_constant": 3.1, "static_dielectric_constant": 11.6, "mean_born_charges_e": {"Al": 2.83, "Hf": 4.55, "O": -1.96}}, "run_times": ["r²SCAN+rVV10 relaxation, perturbation theory with a field and Allen–Feldman sums in our DFT code (103 atoms): 393 s on 16 vCPUs (AMD EPYC)."]}